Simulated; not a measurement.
{"formula": "Ni3O4", "space_group": "Cmmm", "property": "refractive index and optical absorption", "method": {"name": "r²SCAN+U by independent particles, moved to HSE06's gap, without excitons, local fields, phonons or spin–orbit coupling", "program": "dft", "known_error": "We have no test on magnets, and in our tests on 54 other crystals with direct gaps over 1.2 eV, it missed the refractive index measured below the gap by 3% on average."}, "notes": ["In a magnet one shift for all transitions is crude, and those within an ion's own shell, which colour many such crystals, are missing.", "The onsets share the error of HSE06's gap. In our tests on 44 magnetic insulators of 3d metals, HSE06 missed the measured gap, mostly an edge of absorption, by 0.7 eV on average, and was usually too wide.", "The remaining notes are on the crystal's structure and ground state.", "In our tests on oxides of divalent Mn or Ni, the gap in r²SCAN with a U was mostly too narrow, by up to 1.8 eV.", "r²SCAN+U can choose the wrong magnetic order, or give one to a crystal that really has none."], "structure": {"cell": {"a": 5.942, "b": 8.202, "c": 2.847}, "sites": [["Ni", "2a", 0, 0, 0], ["Ni", "4f", 0.25, 0.25, 0.5], ["O", "4h", 0.2067, 0, 0.5], ["O", "4i", 0, 0.227, 0]], "relaxed_in": "r²SCAN+U (U = 2.4 eV on Ni)", "starting_structure": "a calculated one from the Materials Project"}, "values": {"refractive_index_at_long_wavelengths": 2.51, "electronic_permittivity": 6.3, "refractive_index_at_589_nm": 2.77, "refractive_index_at_589_nm_by_polarisation": {"along a": 2.58, "along b": 2.78, "along c": 2.95}, "birefringence_at_long_wavelengths": 0.261, "birefringence_at_589_nm": 0.364, "abbe_number": null, "onset_of_direct_absorption_at_1_per_μm_eV": 2.65, "onset_above_band_gap_eV": 0.4, "onset_of_direct_absorption_at_10_per_μm_eV": 2.86, "direct_absorption_at_589_nm_per_μm": 0, "efficiency_of_an_ideal_solar_cell_0.5_μm_thick_by_direct_absorption_percent": 9.1}, "ground_state": {"method": "r²SCAN+U", "program": "dft", "energy_above_hull_meV_per_atom": 10, "magnetic_order": "antiferromagnetic"}, "notes_on_the_results": {"notes": ["Every transition is moved up by 0.97 eV, which makes the least direct gap 2.40 eV, as in HSE06. The band gap in HSE06 is 2.25 eV, and without phonons nothing is absorbed between the two.", "The transition across r²SCAN+U's least direct gap is forbidden or nearly so: its Kane energy 2|p|²/m is under 0.01 eV. No transition at that point up to 3.0 eV higher has a mean Kane energy of 1 eV.", "Some polarisation reaches 1 per μm at 2.52 eV, and at 2.67 eV all of them do, a spread of 0.15 eV. By axis, it is first reached at 2.52 eV along a, 2.67 eV along b and 2.66 eV along c.", "Up to 9 eV, the mean ε₂, smoothed, has peaks of 8.5 at 3.9 eV, 8.4 at 5.4 eV and 3.0 at 8.2 eV.", "The mean index rises by 0.3465 from 656 to 486 nm, for an Abbe number of 5.1, which doesn't count, since the crystal absorbs at or near those wavelengths.", "Sunlight (AM1.5G) offers 9.8 mA/cm² above the band gap of 2.25 eV, of which a film 500 nm thick on a mirror, with no reflection at its front, absorbs 5.1. With only the radiative loss of a perfect absorber with that gap, a film's efficiency would be 9.1%."]}, "run_times": {"this_property": ["HSE06 single point with band energies (14 atoms, 4×4×4 k-mesh, bands at 1 k-point, spin-polarised): 4.5 min on 16 vCPUs (Intel Xeon).", "r²SCAN+U single point with independent-particle optics, 2 runs (14 atoms, 300 k-points, spin-polarised): 37 s (1 k-point for the optics, 48 empty bands) and 5.9 min (65 empty bands) on 16 vCPUs.", "Together these used 3.0 vCPU-hours."]}}